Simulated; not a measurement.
{"formula": "FrICl2", "space_group": "R-3m", "property": "refractive index and optical absorption", "method": {"name": "r²SCAN+rVV10 by independent particles, moved to HSE06's gap, without excitons, local fields, phonons or spin–orbit coupling", "program": "dft", "known_error": "In our tests on 54 crystals with direct gaps over 1.2 eV, it missed the refractive index measured below the gap by 3% on average, while Abbe numbers were about a quarter too high, and absorption near the edge was often only half the measured."}, "notes": ["Local fields, which are strong in a molecule or a molecular ion, would lower the index most along its bonds, and can halve the birefringence. If p, d or f levels of I form a band edge, spin–orbit coupling mixes them, which can brighten a weak or forbidden transition, though not one that parity forbids.", "The onsets share the error of HSE06's gap. In our tests on 150 semiconductors to which it gave 1 to 4 eV, HSE06 missed the measured gap by 0.3 eV on average, and was up to about 1 eV too narrow in ionic ones.", "Coordinates of k are in the reciprocal axes of the conventional cell.", "The remaining notes are on the crystal's structure and ground state.", "Rough estimates, from structures that learned potentials relaxed, put some other structures of this formula higher, and DFT didn't calculate them.", "Nearly all the compounds of Fr from which the hull is built are copies of like elements' compounds, so a missing competing phase is likelier than usual.", "The gap of a halide in r²SCAN+rVV10 is typically 25 to 35% too narrow, by our tests."], "caution": "Some of these results are doubtful; see the notes after them.", "values": {"refractive_index_at_long_wavelengths": 1.92, "electronic_permittivity": 3.78, "refractive_index_at_589_nm": 1.98, "refractive_index_at_589_nm_by_polarisation": {"across c": 1.74, "along c": 2.47}, "birefringence_at_long_wavelengths": 0.624, "birefringence_at_589_nm": 0.73, "abbe_number": 21, "onset_of_direct_absorption_at_1_per_μm_eV": 3.64, "onset_above_band_gap_eV": 0.35, "onset_of_direct_absorption_at_10_per_μm_eV": 5.09, "direct_absorption_at_589_nm_per_μm": 0, "efficiency_of_an_ideal_solar_cell_0.5_μm_thick_by_direct_absorption_percent": 0.7}, "structure": {"cell": {"a": 6.312, "c": 12.338}, "sites": [["Fr", "3a", 0, 0, 0], ["I", "3b", 0, 0, 0.5], ["Cl", "6c", 0, 0, 0.2928]], "relaxed_in": "r²SCAN+rVV10", "starting_structure": "a guess, made by putting other elements into another crystal's structure, with its cell estimated from like compounds, by learned potentials and a fit to DFT's volumes"}, "ground_state": {"method": "r²SCAN+rVV10", "program": "dft", "energy_above_hull_meV_per_atom": 0, "magnetic_order": "none"}, "notes_on_the_results": {"notes": ["Every transition is moved up by 0.85 eV, which makes the least direct gap 3.62 eV, as in HSE06. The band gap in HSE06 is 3.29 eV, and without phonons nothing is absorbed between the two.", "The transition across r²SCAN+rVV10's least direct gap, at a point near k = (0, 0.37, 1.33), is weak: its Kane energy 2|p|²/m is 0.02 eV, as a mean over polarisations (0.03 across c and 0.00 along c). The first transition at that point whose mean Kane energy is 1 eV or more lies 1.61 eV higher.", "The polarisations' onsets lie close together: their spread, from where one reaches 1 per μm to where all do, is 0.01 eV.", "Up to 11 eV, the mean ε₂, smoothed by 0.1 eV, has peaks of 0.61 at 3.8 eV, 17 at 5.3 eV and 4.8 at 10.1 eV.", "The mean indices, the absorption, its onsets and the efficiency are from n and k averaged over the three principal polarisations, whose permittivities are the eigenvalues of the complex tensor. The electronic permittivity is the mean of those eigenvalues in the static limit, and so needn't be the mean index squared.", "At photon energies where a polarisation has a negative ε₁ and an ε₂ under 0.05, it reflects light and hardly absorbs it, so its k counts as zero in the absorption, the onsets and the efficiency.", "Spin–orbit coupling, which is left out, narrows the least direct gap by 0.20 eV, and may move the onsets by as much."]}, "run_times": {"this_property": ["HSE06 single point with band energies (4 atoms, 80 k-points, bands at 3 k-points): 40 s on 16 vCPUs (Intel Xeon).", "r²SCAN+rVV10 single point with independent-particle optics, 2 runs (4 atoms, 5×5×5 k-mesh): 19 s (1 k-point for the optics, 11 empty bands) and 1.8 min (25 empty bands, k·p interpolation between the k-points) on 4 vCPUs (Intel Xeon).", "Together these used 19 vCPU-minutes."]}}